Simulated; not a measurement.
{"formula": "SiC", "space_group": "P3m1", "property": "electric field gradients and quadrupole couplings", "method": {"name": "r²SCAN", "program": "our DFT code", "known_error": "In our tests on 74 crystals, 83 quadrupole couplings of various elements lay typically 10% from the measured ones, and within 25% four times in five, though small ones can be far off."}, "notes": ["The gradients are for atoms at rest. Vzz is the tensor's principal value of largest size. A site's number counts its element's sites in the structure's order.", "The remaining notes are on the crystal's structure and ground state.", "The gap in r²SCAN is typically 20 to 30% too narrow, by our tests."], "caution": "The crystal's structure or ground state is in some doubt; see the notes after the results.", "structure": {"cell": {"a": 3.078, "c": 67.986}, "sites": [["Si", "1a", 0, 0, 0], ["Si", "1a", 0, 0, 0.0741], ["Si", "1a", 0, 0, 0.1482], ["Si", "1a", 0, 0, 0.2963], ["Si", "1a", 0, 0, 0.3704], ["Si", "1a", 0, 0, 0.5185], ["Si", "1a", 0, 0, 0.5926], ["Si", "1a", 0, 0, 0.7408], ["Si", "1a", 0, 0, 0.8519], ["Si", "1b", "1/3", "2/3", 0.0371], ["Si", "1b", "1/3", "2/3", 0.1852], ["Si", "1b", "1/3", "2/3", 0.2593], ["Si", "1b", "1/3", "2/3", 0.4074], ["Si", "1b", "1/3", "2/3", 0.4815], ["Si", "1b", "1/3", "2/3", 0.6296], ["Si", "1b", "1/3", "2/3", 0.7037], ["Si", "1b", "1/3", "2/3", 0.7778], ["Si", "1b", "1/3", "2/3", 0.926], ["Si", "1c", "2/3", "1/3", 0.1111], ["Si", "1c", "2/3", "1/3", 0.2222], ["Si", "1c", "2/3", "1/3", 0.3333], ["Si", "1c", "2/3", "1/3", 0.4445], ["Si", "1c", "2/3", "1/3", 0.5556], ["Si", "1c", "2/3", "1/3", 0.6667], ["Si", "1c", "2/3", "1/3", 0.8148], ["Si", "1c", "2/3", "1/3", 0.8889], ["Si", "1c", "2/3", "1/3", 0.963], ["C", "1a", 0, 0, 0.0278], ["C", "1a", 0, 0, 0.1019], ["C", "1a", 0, 0, 0.176], ["C", "1a", 0, 0, 0.3241], ["C", "1a", 0, 0, 0.3982], ["C", "1a", 0, 0, 0.5463], ["C", "1a", 0, 0, 0.6204], ["C", "1a", 0, 0, 0.7686], ["C", "1a", 0, 0, 0.8797], ["C", "1b", "1/3", "2/3", 0.0649], ["C", "1b", "1/3", "2/3", 0.213], ["C", "1b", "1/3", "2/3", 0.2871], ["C", "1b", "1/3", "2/3", 0.4352], ["C", "1b", "1/3", "2/3", 0.5093], ["C", "1b", "1/3", "2/3", 0.6574], ["C", "1b", "1/3", "2/3", 0.7315], ["C", "1b", "1/3", "2/3", 0.8056], ["C", "1b", "1/3", "2/3", 0.9538], ["C", "1c", "2/3", "1/3", 0.139], ["C", "1c", "2/3", "1/3", 0.2501], ["C", "1c", "2/3", "1/3", 0.3612], ["C", "1c", "2/3", "1/3", 0.4723], ["C", "1c", "2/3", "1/3", 0.5834], ["C", "1c", "2/3", "1/3", 0.6945], ["C", "1c", "2/3", "1/3", 0.8426], ["C", "1c", "2/3", "1/3", 0.9167], ["C", "1c", "2/3", "1/3", 0.9908]], "relaxed_in": "r²SCAN", "starting_structure": "a calculated one from the Materials Project"}, "values": {"sites": {"Si1": {"Vzz_1e21_V_per_m2": 0.2, "asymmetry": 0.0}, "Si2": {"Vzz_1e21_V_per_m2": 0.32, "asymmetry": 0.0}, "Si3": {"Vzz_1e21_V_per_m2": 0.28, "asymmetry": 0.0}, "Si4": {"Vzz_1e21_V_per_m2": 0.21, "asymmetry": 0.0}, "Si5": {"Vzz_1e21_V_per_m2": 0.28, "asymmetry": 0.0}, "Si6": {"Vzz_1e21_V_per_m2": 0.21, "asymmetry": 0.0}, "Si7": {"Vzz_1e21_V_per_m2": 0.28, "asymmetry": 0.0}, "Si8": {"Vzz_1e21_V_per_m2": -0.054, "asymmetry": 0.0}, "Si9": {"Vzz_1e21_V_per_m2": -0.046, "asymmetry": 0.0}, "Si10": {"Vzz_1e21_V_per_m2": -0.046, "asymmetry": 0.0}, "Si11": {"Vzz_1e21_V_per_m2": 0.21, "asymmetry": 0.0}, "Si12": {"Vzz_1e21_V_per_m2": 0.28, "asymmetry": 0.0}, "Si13": {"Vzz_1e21_V_per_m2": 0.21, "asymmetry": 0.0}, "Si14": {"Vzz_1e21_V_per_m2": 0.28, "asymmetry": 0.0}, "Si15": {"Vzz_1e21_V_per_m2": 0.21, "asymmetry": 0.0}, "Si16": {"Vzz_1e21_V_per_m2": 0.32, "asymmetry": 0.0}, "Si17": {"Vzz_1e21_V_per_m2": 0.28, "asymmetry": 0.0}, "Si18": {"Vzz_1e21_V_per_m2": -0.056, "asymmetry": 0.0}, "Si19": {"Vzz_1e21_V_per_m2": -0.055, "asymmetry": 0.0}, "Si20": {"Vzz_1e21_V_per_m2": -0.047, "asymmetry": 0.0}, "Si21": {"Vzz_1e21_V_per_m2": -0.046, "asymmetry": 0.0}, "Si22": {"Vzz_1e21_V_per_m2": -0.045, "asymmetry": 0.0}, "Si23": {"Vzz_1e21_V_per_m2": -0.045, "asymmetry": 0.0}, "Si24": {"Vzz_1e21_V_per_m2": -0.043, "asymmetry": 0.0}, "Si25": {"Vzz_1e21_V_per_m2": 0.21, "asymmetry": 0.0}, "Si26": {"Vzz_1e21_V_per_m2": 0.32, "asymmetry": 0.0}, "Si27": {"Vzz_1e21_V_per_m2": 0.27, "asymmetry": 0.0}, "C1": {"Vzz_1e21_V_per_m2": 0.039, "asymmetry": 0.0, "Vzz_axis": "along c (towards a neighbouring Si)"}, "C2": {"Vzz_1e21_V_per_m2": 0.047, "asymmetry": 0.0, "Vzz_axis": "along c (towards a neighbouring Si)"}, "C3": {"Vzz_1e21_V_per_m2": 0.011, "asymmetry": 0.0, "Vzz_axis": "along c (towards a neighbouring Si)"}, "C4": {"Vzz_1e21_V_per_m2": 0.043, "asymmetry": 0.0, "Vzz_axis": "along c (towards a neighbouring Si)"}, "C5": {"Vzz_1e21_V_per_m2": 0.015, "asymmetry": 0.0, "Vzz_axis": "along c (towards a neighbouring Si)"}, "C6": {"Vzz_1e21_V_per_m2": 0.045, "asymmetry": 0.0, "Vzz_axis": "along c (towards a neighbouring Si)"}, "C7": {"Vzz_1e21_V_per_m2": 0.015, "asymmetry": 0.0, "Vzz_axis": "along c (towards a neighbouring Si)"}, "C8": {"Vzz_1e21_V_per_m2": 0.2, "asymmetry": 0.0, "Vzz_axis": "along c (towards a neighbouring Si)"}, "C9": {"Vzz_1e21_V_per_m2": 0.2, "asymmetry": 0.0, "Vzz_axis": "along c (towards a neighbouring Si)"}, "C10": {"Vzz_1e21_V_per_m2": 0.2, "asymmetry": 0.0, "Vzz_axis": "along c (towards a neighbouring Si)"}, "C11": {"Vzz_1e21_V_per_m2": 0.043, "asymmetry": 0.0, "Vzz_axis": "along c (towards a neighbouring Si)"}, "C12": {"Vzz_1e21_V_per_m2": 0.015, "asymmetry": 0.0, "Vzz_axis": "along c (towards a neighbouring Si)"}, "C13": {"Vzz_1e21_V_per_m2": 0.044, "asymmetry": 0.0, "Vzz_axis": "along c (towards a neighbouring Si)"}, "C14": {"Vzz_1e21_V_per_m2": 0.016, "asymmetry": 0.0, "Vzz_axis": "along c (towards a neighbouring Si)"}, "C15": {"Vzz_1e21_V_per_m2": 0.041, "asymmetry": 0.0, "Vzz_axis": "along c (towards a neighbouring Si)"}, "C16": {"Vzz_1e21_V_per_m2": 0.048, "asymmetry": 0.0, "Vzz_axis": "along c (towards a neighbouring Si)"}, "C17": {"Vzz_1e21_V_per_m2": 0.011, "asymmetry": 0.0, "Vzz_axis": "along c (towards a neighbouring Si)"}, "C18": {"Vzz_1e21_V_per_m2": 0.199, "asymmetry": 0.0, "Vzz_axis": "along c (towards a neighbouring Si)"}, "C19": {"Vzz_1e21_V_per_m2": 0.199, "asymmetry": 0.0, "Vzz_axis": "along c (towards a neighbouring Si)"}, "C20": {"Vzz_1e21_V_per_m2": 0.2, "asymmetry": 0.0, "Vzz_axis": "along c (towards a neighbouring Si)"}, "C21": {"Vzz_1e21_V_per_m2": 0.2, "asymmetry": 0.0, "Vzz_axis": "along c (towards a neighbouring Si)"}, "C22": {"Vzz_1e21_V_per_m2": 0.2, "asymmetry": 0.0, "Vzz_axis": "along c (towards a neighbouring Si)"}, "C23": {"Vzz_1e21_V_per_m2": 0.2, "asymmetry": 0.0, "Vzz_axis": "along c (towards a neighbouring Si)"}, "C24": {"Vzz_1e21_V_per_m2": 0.2, "asymmetry": 0.0, "Vzz_axis": "along c (towards a neighbouring Si)"}, "C25": {"Vzz_1e21_V_per_m2": 0.04, "asymmetry": 0.0, "Vzz_axis": "along c (towards a neighbouring Si)"}, "C26": {"Vzz_1e21_V_per_m2": 0.047, "asymmetry": 0.0, "Vzz_axis": "along c (towards a neighbouring Si)"}, "C27": {"Vzz_1e21_V_per_m2": 0.01, "asymmetry": 0.0, "Vzz_axis": "along c (towards a neighbouring Si)"}}}, "ground_state": {"method": "r²SCAN", "program": "our DFT code", "energy_above_hull_meV_per_atom": 0, "magnetic_order": "none"}, "notes_on_the_results": {"notes": ["By Löwdin's projections, C22's p orbital along the axis of Vzz holds 1.27 electrons, and the two across it 1.29 each on average; C23's p orbital along the axis of Vzz holds 1.27 electrons, and the two across it 1.29 each on average; C24's p orbital along the axis of Vzz holds 1.27 electrons, and the two across it 1.29 each on average. These counts move charge from anions to cations, so they compare only between sites with like neighbours, and to about 0.03 electron. In our tests an imbalance of under 0.2 electron followed the gradient poorly.", "The remaining notes are on the crystal's structure and ground state.", "Another structure of this formula is level with the crystal within the error of its estimate. The estimate rests on a stored DFT result in VASP's r²SCAN, shifted by a fit to the scale of our DFT code's r²SCAN. Only the shift depends on a structure that a learned potential relaxed."]}, "run_times": {"this_property": ["Our DFT code, r²SCAN single point with electric field gradients (54 atoms, 144 k-points): 15 s on 16 vCPUs (AMD EPYC).", "Our DFT code, r²SCAN single point (54 atoms, 144 k-points): 27 s on 16 vCPUs (AMD EPYC).", "Together these used 11 vCPU-minutes."]}}